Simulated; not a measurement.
{"formula": "BeO", "space_group": "P6_3mc", "property": "the electronic and static permittivities, Born charges and optical vibrations at Γ", "method": {"name": "the dielectric response, starting from the crystal as relaxed in B3LYP", "program": "our DFT code", "run_in": "B3LYP", "as_run": ["Our DFT code calculated the response to a field and the vibrations at Γ by perturbation theory in B3LYP, for the relaxed crystal."], "by_quantity": ["birefringence: B3LYP, of the electrons alone, at long wavelengths; in size", "refractive index: B3LYP, of the electrons alone, at long wavelengths"], "in_general": "Perturbation theory gives the electronic permittivity and, except in most magnets, the Born charges. Where it can't take the ground state's functional, another stands in. Harmonic vibrations give the ions' part. Against measurements, r²SCAN's electronic permittivity was typically 5% off (HSE06's 2%), at worst 31% high or 66% low, and the top frequency 3%. Across 120 crystals, r²SCAN's static permittivity was typically 4% off below 20, and 21% above. Our DFT code gives the electrons' response and force constants. A repeat uses VASP. Our own scripts take slopes where runs give only forces or Berry phases, impose symmetry and sum rules, find the modes, and apply Gonze and Lee's formulas."}, "notes": ["Our DFT code calculated the response to a field and the vibrations at Γ by perturbation theory in B3LYP, for the relaxed crystal."], "values": {"electronic_permittivity": 2.89, "static_permittivity": 7.1, "refractive_index": 1.699, "birefringence": 0.016, "lowest_optical_vibration_at_Γ_in_cm⁻¹": 347, "highest_vibration_at_Γ_without_the_longitudinal_shift_in_cm⁻¹": 898, "highest_vibration_at_Γ_with_the_longitudinal_shift_in_cm⁻¹": 1108}, "structure": {"cell": {"a": 2.699, "c": 4.384}, "sites": [["Be", "2b", "1/3", "2/3", 0], ["O", "2b", "1/3", "2/3", 0.3777]], "relaxed_in": "B3LYP", "starting_structure": "a measured one from the Crystallography Open Database"}, "notes_on_the_results": {"notes": ["Electronic permittivity ε∞, with the ions held: 2.87 in the plane of a and b and 2.92 along c, with a mean of 2.89. Well below the gap and above the vibrations, the mean gives a refractive index of 1.699, and the birefringence is 0.016, with the higher index for a field along c.", "Born charges in e, as means over directions: Be +1.84, O −1.84. For a shift and a field along c they are +1.87 and −1.87.", "Static permittivity, with the ions free and the cell held: 6.81 in the plane of a and b and 7.64 along c, with a mean of 7.09. Of the 4.20 that the ions add to the mean, 2.63 comes from the vibration at 719 cm⁻¹ (kinetic energy 64% Be and 36% O) and 1.57 from that at 677 cm⁻¹ (64% Be and 36% O). The polar vibrations' mean frequency, weighted by what each adds and taken over inverse squares, is 702 cm⁻¹.", "Optical vibrations at Γ, without the longitudinal shift, in cm⁻¹: 347 (×2), 673 (×2), 677*, 717, 719* (×2), 898. Those marked * are infrared-active. The lowest one's kinetic energy is 68% O and 32% Be, and the highest one's 90% Be and 10% O. With the field that a long polar wave brings, the highest frequency in any direction is 1108 cm⁻¹, and that vibration's kinetic energy is 64% Be and 36% O."]}, "run_times": {"this_calculation": ["Our DFT code, B3LYP DFPT Γ-point phonons with their ground state (4 atoms, 486 k-points): 40 s on 16 vCPUs (Intel Xeon).", "Our DFT code, B3LYP single point (4 atoms, 108 k-points): 6 s on 16 vCPUs (Intel Xeon).", "Our DFT code, B3LYP DFPT permittivity and Born charges with their ground state (4 atoms, 108 k-points): 7 s on 16 vCPUs (Intel Xeon).", "Together these used 14 vCPU-minutes."]}}